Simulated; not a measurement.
{"formula": "RuSe2", "space_group": "Pa-3", "property": "relaxed structure and ground state", "method": {"name": "AM05", "program": "VASP 6.6.1", "in_general": "The crystal is relaxed with density functional theory in VASP, a plane-wave PAW code, using AM05, a GGA functional, with spin. DFT starts from a learned potential's guess (PET-MAD or PET-OMat) where that lies near the starting structure, and from the starting structure too where the guess goes far. A few collinear magnetic orders are tried wherever a moment survives, and the relaxation keeps the starting symmetry unless such an order lowers it. All this is at 0 K, for perfectly ordered crystals, without zero-point energy, spin–orbit coupling, a Hubbard U or long-range dispersion forces. VASP gives the energies, forces and stresses, and our own optimiser moves the atoms and the cell, with the stress corrected for the finite cutoff."}, "structure": {"cell": {"a": 5.91}, "sites": [["Ru", "4a", 0, 0, 0], ["Se", "8c", 0.3789, 0.3789, 0.3789]], "relaxed_in": "AM05", "starting_structure": "a measured one from the Crystallography Open Database", "before_relaxation": {"space_group": "Pa-3", "cell": {"a": 5.934}, "sites": [["Ru", "4a", 0, 0, 0], ["Se", "8c", 0.3807, 0.3807, 0.3807]]}}, "values": {"volume_Å3_per_atom": 17.2, "density_g_per_cm3": 8.34, "formation_energy_eV_per_atom": -0.458, "band_gap_eV": 0.18, "least_direct_gap_eV": 0.57, "magnetic_order": "none"}, "measured": ["Measured at an unlisted temperature: a = 5.934 Å (Lutz et al., Acta Crystallographica C, 1990; COD 9014395). The relaxed volume is 1.2% smaller. In the measured cell, the relaxed fractional coordinates put every atom within 0.02 Å of its measured place."], "notes_on_the_results": {"notes": ["Relaxed RuSe₂: space group Pa-3, 12 atoms in the primitive cell, 17.20 Å³ per atom, 8.34 g/cm³", "Neighbours: Ru has 6 Se at 2.46 Å [RuSe₆ octahedron, angles 85 to 95°]. Se has 3 Ru at 2.46 Å and 1 Se at 2.48 Å.", "Formation energy: −0.458 eV per atom, from hcp Ru (space group P6_3/mmc) and trigonal Se (space group P3_121).", "Magnetism: no moments survive from a start with parallel spins.", "Band gap (AM05): 0.18 eV, indirect, from a point near k = (0.41, 0, 0) to Γ. The least direct gap is 0.57 eV, at Γ. Here k is in the reciprocal axes of the conventional cell."]}, "run_times": {"this_calculation": ["VASP, AM05 single point, 3 runs (12 atoms): from 23 s (3×3×3 k-mesh, spin-polarised, light settings) to 32 s (128 k-points) on 16 vCPUs (Intel Xeon), summing to 82 s.", "The learned potential PET-OMat, finite-difference Hessian to precondition DFT's relaxation (12 atoms): 8 s on 4 vCPUs (Intel Xeon).", "VASP, AM05 relaxation (12 atoms, 54 k-points, 4 steps): 81 s on 16 vCPUs (AMD EPYC).", "VASP, AM05 single point with band energies (12 atoms, 108 k-points, bands at 81 k-points): 87 s on 16 vCPUs (Intel Xeon).", "Together these used 67 vCPU-minutes."]}}